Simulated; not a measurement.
{"formula": "LaBi3Cr4O12", "space_group": "Pm", "property": "refractive index and optical absorption", "method": {"name": "r²SCAN+U by independent particles, moved to HSE06's gap, without excitons, local fields, phonons or spin–orbit coupling", "program": "dft", "known_error": "We have no test on magnets, and in our tests on 54 other crystals with direct gaps over 1.2 eV, it missed the refractive index measured below the gap by 3% on average."}, "notes": ["In a magnet one shift for all transitions is crude, and those within an ion's own shell, which colour many such crystals, are missing. If p, d or f levels of Bi form a band edge, spin–orbit coupling mixes them, which can brighten a weak or forbidden transition, though not one that parity forbids, and can shrink the spread between polarisations. r²SCAN+U misplaces the f levels of La, so the transitions from or to them are unreliable.", "Spin–orbit coupling, which is left out, narrows the band gap by an estimated 0.43 eV, and may move the onsets by as much.", "The onsets share the error of HSE06's gap. In our tests on 44 magnetic insulators of 3d metals, HSE06 missed the measured gap, mostly an edge of absorption, by 0.7 eV on average, and was usually too wide.", "Coordinates of k are in the reciprocal axes of the conventional cell.", "The remaining notes are on the crystal's structure and ground state.", "In our tests on oxides, the gap in r²SCAN with a U missed measured ones by 0.5 eV on average, and was about as often too wide as too narrow.", "With spin–orbit coupling a gap in r²SCAN+U is usually too narrow, so it needn't be nearer the real one than the gap without.", "r²SCAN+U can choose the wrong magnetic order, or give one to a crystal that really has none."], "structure": {"cell": {"a": 5.436, "b": 7.759, "c": 5.552, "beta": 90.21}, "sites": [["La", "1a", -0.0012, 0, -0.0051], ["Bi", "1a", 0.4836, 0, 0.5036], ["Bi", "1b", 0.496, 0.5, 0.4106], ["Bi", "1b", 0.9814, 0.5, 0.9097], ["Cr", "2c", 0.4892, 0.251, 0.9578], ["Cr", "2c", 0.991, 0.2511, 0.4571], ["O", "1a", 0.5596, 0, 0.9348], ["O", "1a", 0.9052, 0, 0.4442], ["O", "1b", 0.0765, 0.5, 0.4778], ["O", "1b", 0.4045, 0.5, 0.9861], ["O", "2c", 0.1971, 0.2137, 0.7487], ["O", "2c", 0.2852, 0.2069, 0.2511], ["O", "2c", 0.6967, 0.2925, 0.6659], ["O", "2c", 0.7868, 0.2913, 0.1631]], "relaxed_in": "r²SCAN+U (U = 1 eV on Cr)", "starting_structure": "a guess, made by putting other elements into another crystal's structure, and relaxing or resizing it with learned potentials"}, "values": {"refractive_index_at_long_wavelengths": 2.45, "electronic_permittivity": 6.01, "refractive_index_at_589_nm": 2.55, "refractive_index_at_589_nm_by_polarisation": {"at 20° from c": 2.54, "along b": 2.55, "at 20° from a": 2.57}, "birefringence_at_long_wavelengths": 0.024, "birefringence_at_589_nm": 0.026, "abbe_number": 20, "onset_of_direct_absorption_at_1_per_μm_eV": 3.85, "onset_above_band_gap_eV": 0.17, "onset_of_direct_absorption_at_10_per_μm_eV": 4.01, "direct_absorption_at_589_nm_per_μm": 0, "efficiency_of_an_ideal_solar_cell_0.5_μm_thick_by_direct_absorption_percent": 0.2}, "ground_state": {"method": "r²SCAN+U", "program": "dft", "energy_above_hull_meV_per_atom": 18, "magnetic_order": "antiferromagnetic"}, "notes_on_the_results": {"notes": ["Every transition is moved up by 0.90 eV, which makes the least direct gap 3.76 eV, as in HSE06. The band gap in HSE06 is 3.68 eV, and without phonons nothing is absorbed between the two.", "The transition across r²SCAN+U's least direct gap, at the zone-boundary point k = (0.5, 0.5, 0), is weak: its Kane energy 2|p|²/m is 0.31 eV, as a mean over polarisations. The first transition at that point whose mean Kane energy is 1 eV or more lies 1.79 eV higher.", "Some polarisation reaches 1 per μm at 3.80 eV, and at 3.88 eV all of them do, a spread of 0.09 eV. The first polarisation lies along a and the last nearly perpendicular to the ab plane, 87° apart.", "Up to 11 eV, the mean ε₂, smoothed, has a peak of 10 at 6.9 eV."]}, "run_times": {"this_property": ["HSE06 single point with band energies (20 atoms, 32 k-points, bands at 3 k-points, spin-polarised): 2.4 min on 16 vCPUs (AMD EPYC).", "r²SCAN+U single point with independent-particle optics, 2 runs (20 atoms, 168 k-points, spin-polarised): 2.5 min (1 k-point for the optics, 62 empty bands) and 34 min (86 empty bands) on 16 vCPUs (AMD EPYC).", "Together these used 10 vCPU-hours."]}}